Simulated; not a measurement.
{"formula": "BaBiF5", "space_group": "C2/c", "property": "elastic stiffness", "method": {"name": "r²SCAN, from the stresses under strains of about 1% with the atoms relaxed, at 0 K", "program": "dft", "known_error": "In our tests of r²SCAN on semiconductors and insulators without moments, the bulk modulus was typically 6% from the measured one (167 crystals), and the shear modulus 4%, mostly too high (57)."}, "notes": ["The constants are the independent ones, in Voigt's notation, with x along a and y in the plane of a and b.", "The first three moduli are a polycrystal's, as Hill's means of Reuss's and Voigt's bounds, and they give the sound speeds and the Debye temperature. The hydrostatic bulk modulus is a single crystal's, in the limit of zero pressure. The minimum conductivity is Cahill's estimate of what vibrations alone would carry in the same solid fully disordered, at high temperature, and isn't the crystal's.", "An elastically stable crystal can still have unstable vibrations.", "The values leave out spin–orbit coupling.", "The remaining notes are on the crystal's structure and ground state.", "Without spin–orbit coupling, the gap in r²SCAN of a compound of Pb, Bi or Po can be far wider than the real one, as it is in PbTe and Bi₂Te₃.", "With spin–orbit coupling a gap in r²SCAN is usually too narrow, so it needn't be nearer the real one than the gap without."], "caution": "Some of these results are doubtful; see the notes after them.", "values": {"bulk_modulus_GPa": 70.8, "shear_modulus_GPa": 23.2, "young_modulus_GPa": 62.8, "poisson_ratio": 0.35, "elastically_stable": true, "elastic_constants_GPa": {"C11": 122, "C12": 44.9, "C13": 59.2, "C22": 118, "C23": 52.6, "C33": 91.5, "C44": 27.3, "C55": 42.8, "C66": 10.6, "C15": 5.0, "C25": 8.9, "C35": 6.0, "C46": 8.2}, "density_g_per_cm3": 6.6, "hydrostatic_bulk_modulus_GPa": 69.9, "bulk_modulus_bounds_GPa": [69.9, 71.7], "shear_modulus_bounds_GPa": [18.6, 27.8], "universal_anisotropy_index": 2.5, "bulk_over_shear_modulus": 3.05, "young_moduli_along_x_y_z_GPa": [82.7, 85.5, 53.4], "linear_compressibilities_along_x_y_z_per_TPa": [3.64, 4.54, 6.11], "longitudinal_sound_speed_km_per_s": 3.93, "transverse_sound_speed_km_per_s": 1.88, "mean_sound_speed_km_per_s": 2.11, "debye_temperature_K": 250, "minimum_lattice_thermal_conductivity_W_per_m_K": 0.68}, "structure": {"cell": {"a": 4.505, "b": 16.508, "c": 5.976, "beta": 92.45}, "sites": [["Ba", "4e", 0, 0.1748, 0.25], ["Bi", "4e", 0, 0.4244, 0.25], ["F", "4e", 0, 0.8761, 0.25], ["F", "8f", 0.0095, 0.3124, 0.003], ["F", "8f", 0.2328, 0.4633, 0.5986]], "relaxed_in": "r²SCAN", "starting_structure": "a calculated one, made by putting other elements into a structure from the Materials Project or the Crystallography Open Database and relaxing it with the learned potential PET-OMat"}, "ground_state": {"method": "r²SCAN", "program": "dft", "energy_above_hull_meV_per_atom": 11, "magnetic_order": "none"}, "notes_on_the_results": {"notes": ["The crystal is so anisotropic that its polycrystal's shear modulus, and what follows from that, is only a rough guide."]}, "run_times": {"this_property": ["r²SCAN relaxation in a fixed cell for the elastic constants, 9 runs (14 atoms, 108 k-points): from 13 s (5 steps) to 30 s (7 steps) on 16 vCPUs (AMD EPYC), summing to 3.2 min."]}}